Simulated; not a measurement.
{"formula": "Mn7SiO12", "space_group": "I4_1/acd", "property": "band gap", "method": {"name": "HSE06, without phonons or spin–orbit coupling", "program": "dft", "known_error": "In our tests on 44 magnetic insulators of 3d metals, HSE06 missed the measured gap, mostly an edge of absorption, by 0.7 eV on average, and was usually too wide."}, "notes": ["The least direct gap is taken within one spin.", "HSE06's band edges were sought on its k-mesh, at points where the ground state's bands lie at or near their edges, and where its own levels pointed to a narrower gap. So a place that symmetry doesn't fix is usually taken from those bands, and is only rough.", "HSE06 can hold up moments and open a false gap in a compound that is really a metal, as many with one d electron or a mixed valence are.", "Coordinates of k are in the reciprocal axes of the conventional cell.", "The remaining notes are on the crystal's structure and ground state.", "r²SCAN+U can choose the wrong magnetic order, or give one to a crystal that really has none."], "structure": {"origin_choice": 2, "cell": {"a": 9.469, "c": 18.76}, "sites": [["Mn", "8b", 0, 0.25, 0.125], ["Mn", "16c", 0, 0, 0], ["Mn", "16e", 0.0344, 0, 0.25], ["Mn", "16f", 0.2326, 0.4826, 0.125], ["Si", "8a", 0, 0.25, 0.375], ["O", "32g", 0.0791, 0.1351, 0.9249], ["O", "32g", 0.1049, 0.1022, 0.6953], ["O", "32g", 0.144, 0.0738, 0.057]], "relaxed_in": "r²SCAN+U (U = 1.7 eV on Mn)", "starting_structure": "a measured one from the Crystallography Open Database"}, "values": {"band_gap_eV": 1.6, "gap_type": "indirect", "valence_top_at": "near k = (0.33, 0, 1)", "conduction_bottom_at": "zone-boundary point k = (0.5, 0.5, 0)", "least_direct_gap_eV": 1.63, "least_direct_gap_at": "near k = (0.45, 0.45, 0)", "sizes_of_the_largest_moments_within_atomic_spheres_μB": {"Mn": 4.26}}, "ground_state": {"method": "r²SCAN+U", "program": "dft", "energy_above_hull_meV_per_atom": 0, "band_gap_eV": 0.57, "magnetic_order": "ferromagnetic"}, "notes_on_the_results": {"notes": ["Both edges belong to the majority spin."]}, "run_times": {"this_property": ["HSE06 single point with band energies (80 atoms, 9 k-points, bands at 3 k-points, spin-polarised): 2.5 min on 32 vCPUs (Intel Xeon)."]}}